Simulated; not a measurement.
{"formula": "Y2Ga3Al3", "space_group": "R-3m", "property": "plasma frequency and Fermi velocity", "method": {"name": "r²SCAN", "program": "The DFT code and BoltzTraP2 26.3.1", "known_error": "In our tests on 28 metals, its plasma frequencies missed the measured ones by 13% in the median and were mostly too high, most of all in the magnets Fe and FeSn, at 1.7 and 2.6 times the measured."}, "notes": ["BoltzTraP2 interpolated the bands from 1513 irreducible k-points. The sums over the Fermi surface are at 300 K, without spin–orbit coupling. The plasma frequency is Drude's, unscreened. All electrons are taken to have one mean free path λ, which isn't calculated. Correlations that make electrons heavier are left out."], "structure": {"cell": {"a": 6.202, "c": 27.81}, "sites": [["Y", "6c", 0, 0, 0.1286], ["Y", "6c", 0, 0, 0.2898], ["Ga", "18h", 0.1656, 0.8344, 0.6239], ["Al", "18h", 0.1438, 0.8562, 0.458]], "relaxed_in": "r²SCAN", "starting_structure": "a calculated one, made by putting other elements into a structure from the Materials Project or the Crystallography Open Database and relaxing it with the learned potential PET-OMat"}, "values": {"plasma_frequency_eV": 3.4, "rms_fermi_velocity_1e5_m_per_s": 5.27, "resistivity_times_mean_free_path_1e-16_ohm_m2": 25.1, "lowest_plasma_frequency_eV": 3.18, "highest_plasma_frequency_eV": 3.81, "resistivity_times_mean_free_path_along_best_axis_1e-16_ohm_m2": 21.2, "resistivity_times_mean_free_path_along_worst_axis_1e-16_ohm_m2": 27.6}, "ground_state": {"method": "r²SCAN", "program": "dft", "energy_above_hull_meV_per_atom": 58, "magnetic_order": "none"}, "notes_on_the_results": {"notes": ["The plasma frequency is 3.18 eV in the ab plane and 3.81 along c, with a root mean square of 3.40. On their own k-mesh, these sums have 0.31 states per eV and atom at the Fermi level.", "The resistivity times λ is 27.6 × 10⁻¹⁶ Ω m² in the ab plane and 21.2 along c, with a harmonic mean of 25.1."]}, "run_times": {"this_property": ["r²SCAN single point with band energies, 9 runs (16 atoms, 196 k-points): from 7 s (bands at 35 k-points) to 80 s (bands at 320 k-points) on 16 vCPUs, summing to 4.3 min.", "BoltzTraP2, band interpolation and Boltzmann transport, 5 runs (16 atoms, 5 bands): from 3 s (35 irreducible k-points) to 15 s (1,513 irreducible k-points) on 4 vCPUs (Intel Xeon), summing to 36 s.", "Together these used 72 vCPU-minutes."]}}